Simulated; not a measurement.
{"formula": "MgAg2Sn", "space_group": "P4/mmm", "property": "plasma frequency and Fermi velocity", "method": {"name": "r²SCAN", "program": "The DFT code and BoltzTraP2 26.3.1", "known_error": "In our tests on 28 metals, its plasma frequencies missed the measured ones by 13% in the median and were mostly too high, most of all in the magnets Fe and FeSn, at 1.7 and 2.6 times the measured."}, "notes": ["BoltzTraP2 interpolated the bands from 1520 irreducible k-points. The sums over the Fermi surface are at 300 K, without spin–orbit coupling. The plasma frequency is Drude's, unscreened. All electrons are taken to have one mean free path λ, which isn't calculated. Correlations that make electrons heavier are left out.", "The remaining notes are on the crystal's structure and ground state.", "r²SCAN puts grey tin, the reference for Sn, about 0.1 eV per atom too far below white tin, the metal (against the real difference in Mehl et al., arXiv:2010.07168). So a metal's formation energy can be about 0.1 eV too high for each Sn atom, as our fit to measured intermetallics also finds, with a wide scatter. That changes its energy above the hull only where elemental Sn is a competing phase."], "caution": "The crystal's structure or ground state is in some doubt; see the notes after the results.", "values": {"plasma_frequency_eV": 6.75, "rms_fermi_velocity_1e5_m_per_s": 10.7, "resistivity_times_mean_free_path_1e-16_ohm_m2": 12.1, "lowest_plasma_frequency_eV": 4.64, "highest_plasma_frequency_eV": 7.6, "resistivity_times_mean_free_path_along_best_axis_1e-16_ohm_m2": 9.93, "resistivity_times_mean_free_path_along_worst_axis_1e-16_ohm_m2": 21.9}, "structure": {"cell": {"a": 3.571, "c": 6.184}, "sites": [["Mg", "1a", 0, 0, 0], ["Ag", "2h", 0.5, 0.5, 0.2324], ["Sn", "1b", 0, 0, 0.5]], "relaxed_in": "r²SCAN", "starting_structure": "a calculated one from the Alexandria database"}, "ground_state": {"method": "r²SCAN", "program": "dft", "energy_above_hull_meV_per_atom": 81, "magnetic_order": "none"}, "notes_on_the_results": {"notes": ["The plasma frequency is 7.60 eV in the ab plane and 4.64 along c, with a root mean square of 6.75. On their own k-mesh, these sums have 0.30 states per eV and atom at the Fermi level.", "The resistivity times λ is 9.93 × 10⁻¹⁶ Ω m² in the ab plane and 21.9 along c, with a harmonic mean of 12.1.", "The remaining notes are on the crystal's structure and ground state.", "Another structure of this formula, one from Alexandria in space group P4/mmm too but with its atoms arranged differently, lies 36 meV per atom below the crystal."]}, "run_times": {"this_property": ["r²SCAN single point with band energies, 6 runs (4 atoms, 576 k-points): from 9 s (bands at 105 k-points) to 23 s (bands at 320 k-points) on 4 vCPUs (Intel Xeon), summing to 1.7 min.", "r²SCAN single point with band energies (4 atoms, 576 k-points, bands at 1,520 k-points): 21 s on 16 vCPUs (Intel Xeon).", "BoltzTraP2, band interpolation and Boltzmann transport, 4 runs (4 atoms, 5 bands): from 9 s (250 irreducible k-points) to 23 s (1,520 irreducible k-points) on 4 vCPUs (AMD EPYC), summing to 55 s.", "Together these used 16 vCPU-minutes."]}}